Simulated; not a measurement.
{"formula": "Ti3Ir2CuGa2Al", "space_group": "Amm2", "property": "Bader charges", "method": {"name": "r²SCAN, with Bader's analysis of the density", "program": "our DFT code", "known_error": "In our tests on over 100 crystals, our DFT code's and VASP's mean charges of an element differed by 0.01 e in the median, and by about 0.3 e at most, in perchlorates, where our DFT code's match a calculation with all the electrons."}, "notes": ["A Bader charge is not an oxidation state: in a salt it's usually smaller, and in an alloy it also counts how the atoms share the space.", "Our own script averages the atoms' charges, and gives any maximum of the density on a bond between two like atoms of a non-metal or metalloid to those atoms.", "Electrons between the atoms, as in an electride, count as an atom's unless the density has a maximum there.", "The values leave out spin–orbit coupling."], "caution": "The crystal's structure or ground state is in some doubt; see the notes after the results.", "structure": {"cell": {"a": 2.973, "b": 12.446, "c": 7.174}, "sites": [["Ti", "2a", 0, 0, 0], ["Ti", "4d", 0, 0.1933, 0.4288], ["Ir", "4e", 0.5, 0.1629, 0.1196], ["Cu", "2a", 0, 0, 0.6197], ["Ga", "4e", 0.5, 0.1399, 0.755], ["Al", "2b", 0.5, 0, 0.3437]], "relaxed_in": "r²SCAN", "starting_structure": "a calculated one from the Open Quantum Materials Database"}, "values": {"mean_charges_e": {"Ti": 1.45, "Ir": -2.16, "Cu": -1.36, "Ga": -0.11, "Al": 1.55}, "mean_basin_volumes_Å3": {"Ti": 9.9, "Ir": 23.8, "Cu": 17.5, "Ga": 15.1, "Al": 8.0}}, "ground_state": {"method": "r²SCAN", "program": "our DFT code", "energy_above_hull_meV_per_atom": 6, "magnetic_order": "antiferromagnetic"}, "notes_on_the_results": {"notes": ["The remaining notes are on the crystal's structure and ground state.", "Only some starts reach its moments, and DFT often gives such a metal moments that the real one lacks, so this one's may not be real."]}, "run_times": {"this_property": ["Our DFT code, r²SCAN single point with Bader charges (9 atoms, 660 k-points, spin-polarised): 1.7 min on 16 vCPUs (AMD EPYC)."]}}